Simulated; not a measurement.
{"formula": "Cs6HBr5", "space_group": "C2/m", "property": "spin–orbit splittings at the band edges", "method": {"name": "r²SCAN with spin–orbit coupling", "program": "dft", "known_error": "In our tests on 11 semiconductors with no atom heavier than tellurium, r²SCAN's split-off energies were typically 5% under the measured ones (in Carrier and Wei, arXiv:cond-mat/0403409), while its gaps are usually too narrow, and its spin splittings have had only one test against measurement (Sakano et al., arXiv:1205.3005)."}, "notes": ["The bands, and so the gap, were made self-consistent with spin–orbit coupling, with no atom moved.", "The crystal has an inversion, which with time reversal keeps every level twofold, so no band's spins are split.", "Coordinates of k are in the reciprocal axes of the conventional cell.", "The remaining notes are on the crystal's structure and ground state.", "The gap in r²SCAN+rVV10 is typically 20 to 30% too narrow, by our tests."], "values": {"r²SCAN_gap_without_the_coupling_eV": 3.62, "r²SCAN_gap_with_the_coupling_eV": 3.62, "valence_top_at": "near k = (0.42, 0.92, −0.17)", "conduction_bottom_at": "Γ", "valence_spin_splitting_meV": 0, "valence_spin_splitting_coefficient_α_eV_Å": 0, "conduction_spin_splitting_meV": 0, "conduction_spin_splitting_coefficient_α_eV_Å": 0}, "structure": {"cell": {"a": 8.706, "b": 15.068, "c": 8.694, "beta": 109.62}, "sites": [["Cs", "4i", 0.2323, 0, 0.7574], ["Cs", "8j", 0.2357, 0.1572, 0.2377], ["H", "2a", 0, 0, 0], ["Br", "2d", 0, 0.5, 0.5], ["Br", "4g", 0, 0.3353, 0], ["Br", "4h", 0, 0.1743, 0.5]], "relaxed_in": "r²SCAN+rVV10", "starting_structure": "a calculated one from the Alexandria database"}, "ground_state": {"method": "r²SCAN+rVV10", "program": "dft", "energy_above_hull_meV_per_atom": 49, "magnetic_order": "none"}, "notes_on_the_results": {"notes": ["Without the coupling, neither edge is a threefold level that lies clear of the other bands, so no split-off energy is given."]}, "run_times": {"this_property": ["r²SCAN single point, 2 runs (12 atoms): 10 s (3×3×3 k-mesh) and 20 s (80 k-points) on 4 vCPUs (Intel Xeon).", "r²SCAN single point with band energies, 2 runs (12 atoms, 3×3×3 k-mesh): 15 s (bands at 56 k-points) and 17 s (bands at 76 k-points) on 16 vCPUs (Intel Xeon).", "r²SCAN+SOC single point with band energies (12 atoms, 3×3×3 k-mesh, with a search for the band edges over many further k-points): 8 s on 16 vCPUs (AMD EPYC).", "Together these used 13 vCPU-minutes."]}}